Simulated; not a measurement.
{"formula": "Mg2Pd8Al", "space_group": "C2/m", "property": "Bader charges", "method": {"name": "r²SCAN, with Bader's analysis of the density", "program": "our DFT code", "known_error": "In our tests on over 100 crystals, our DFT code's and VASP's mean charges of an element differed by 0.01 e in the median, and by about 0.3 e at most, in perchlorates, where our DFT code's match a calculation with all the electrons."}, "notes": ["Sites are numbered by element in the order of the structure's list, and are given only where an element's atoms differ by 0.05 e or more.", "A Bader charge is not an oxidation state: in a salt it's usually smaller, and in an alloy it also counts how the atoms share the space.", "Our own script averages the atoms' charges, and gives any maximum of the density on a bond between two like atoms of a non-metal or metalloid to those atoms.", "Electrons between the atoms, as in an electride, count as an atom's unless the density has a maximum there."], "values": {"mean_charges_e": {"Mg": 1.59, "Pd": -0.62, "Al": 1.76}, "charges_of_unlike_sites_e": {"Pd1": -0.64, "Pd2": -0.7, "Pd3": -0.64, "Pd4": -0.5}, "mean_basin_volumes_Å3": {"Mg": 5.4, "Pd": 18.4, "Al": 7.2}}, "structure": {"cell": {"a": 13.949, "b": 4.079, "c": 6.005, "beta": 104.47}, "sites": [["Mg", "4i", 0.2801, 0, 0.3459], ["Pd", "4i", 0.093, 0, 0.4481], ["Pd", "4i", 0.1737, 0, 0.9146], ["Pd", "4i", 0.3548, 0, 0.8079], ["Pd", "4i", 0.4616, 0, 0.2635], ["Al", "2a", 0, 0, 0]], "relaxed_in": "r²SCAN", "starting_structure": "a calculated one from the Alexandria database"}, "ground_state": {"method": "r²SCAN", "program": "our DFT code", "energy_above_hull_meV_per_atom": 37, "magnetic_order": "none"}, "run_times": {"this_property": ["Our DFT code, r²SCAN single point with Bader charges (11 atoms, 600 k-points): 16 s on 16 vCPUs (AMD EPYC)."]}}